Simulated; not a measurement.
{"formula": "TlCu2PdCl8", "space_group": "P-1", "property": "relaxed structure and formation energy", "method": {"name": "r²SCAN+rVV10", "program": "dft", "known_error": "On compounds with a large volume per atom in our tests, it missed measured formation enthalpies by 0.06 eV per atom and volumes by 1.7% on average. Its competing phases and elements may have used any of our builds. Put on one zero, their energies agreed within 0.13 meV per atom in nine of ten, but about one magnetic run in fifty ended in another state."}, "notes": ["DFT took every step of the relaxation. No distortion of lower symmetry was looked for, except any that an order of spins or orbitals brings, so the crystal may be unstable against one.", "The values with spin–orbit coupling rest on a further run, with no atom moved and the spins started along c. All the others leave it out.", "The hull is built from a list of measured and predicted phases of these elements, in the same method. Most of those were relaxed by a learned potential and then loosely by DFT, which in a few left the potential's cell as it was.", "In our tests the cohesive energies of 22 transition metals missed by 0.4 eV per atom on average, and a compound carries its elements' errors in proportion.", "Without spin–orbit coupling, which lowers free atoms of Tl, Pb, Bi and Po, the cohesive energy is too high.", "A label such as Cl1 counts that element's sites, in the structure's order.", "Our list of phases has no other structure of this formula, so none was compared.", "r²SCAN binds monovalent Cu in halides too weakly against divalent Cu and the metal, by 0.3 to 0.5 eV for each Cu atom in our tests against measurement. So it makes the real CuCl, CuBr and CuI unstable, and halides with less Cu too stable.", "Its gap is called direct or indirect in the zone of the magnetic cell, which is twice as large as the crystal's primitive cell and folds its bands.", "r²SCAN+rVV10 can choose the wrong magnetic order, or give one to a crystal that really has none."], "caution": "Some of these results are doubtful; see the notes after them.", "values": {"formation_energy_eV_per_atom": -0.764, "energy_above_hull_meV_per_atom": 96, "cohesive_energy_eV_per_atom": 2.89, "band_gap_eV": 0.33, "gap_is_direct": false, "least_direct_gap_eV": 0.36, "density_g_per_cm3": 4.2, "volume_Å3_per_atom": 23.8, "magnetic_order": "antiferromagnetic", "kind_of_order_is_decided_in_this_method": true, "net_moment_μB_per_formula_unit": 0.0, "formation_energy_with_spin_orbit_eV_per_atom": -0.756, "band_gap_with_spin_orbit_eV": 0.33, "dimensions_of_bonding": 3, "is_polar": false, "nearest_neighbours_Å": {"Cu–Cl": 2.2, "Pd–Cl": 2.32, "Tl–Cl": 2.61}, "neighbours": {"Tl": "6 Cl (2 at 2.61, 2 at 2.66 and 2 at 2.67 Å) [TlCl₆ octahedron, angles 78 to 102°]", "Cu": "4 Cl (2 at 2.20, 1 at 2.27 and 1 at 2.59 Å) [CuCl₄, with angles of 93 to 147°]", "Pd": "6 Cl (2 at 2.32, 2 at 2.34 and 2 at 2.89 Å) [PdCl₄ square]", "Cl1": "1 Pd at 2.32 Å and 1 Tl at 2.61 Å (Pd–Cl–Tl 96°)", "Cl2": "1 Pd at 2.34 Å, 1 Cu at 2.59 Å and 1 Tl at 2.67 Å", "Cl3": "2 Cu at 2.20 and 2.27 Å (85° apart) and 1 Pd at 2.89 Å", "Cl4": "1 Cu at 2.20 Å and 1 Tl at 2.66 Å (Cu–Cl–Tl 118°)"}, "shortest_distances_of_other_pairs_Å": {"Cu–Cu": 3.01, "Tl–Pd": 3.69}, "lowest_mixture_of_other_formulas": [{"formula": "CuCl2", "space_group": "C2/m", "share_of_atoms": 0.5, "formation_energy_eV_per_atom": -0.804, "structure_is_from": "the Materials Project"}, {"formula": "Tl2PdCl6", "space_group": "Fm-3m", "share_of_atoms": 0.375, "formation_energy_eV_per_atom": -0.982, "structure_is_by_analogy": true}, {"formula": "PdCl2", "space_group": "P2_1/c", "share_of_atoms": 0.125, "formation_energy_eV_per_atom": -0.712, "structure_is_from": "the Materials Project"}], "energy_above_that_mixture_meV_per_atom": 96}, "structure": {"cell": {"a": 5.883, "b": 6.668, "c": 7.374, "alpha": 94.93, "beta": 97.44, "gamma": 91.11}, "sites": [["Tl", "1a", 0, 0, 0], ["Cu", "2i", 0.4704, 0.4187, 0.3016], ["Pd", "1b", 0, 0, 0.5], ["Cl", "2i", 0.2279, 0.8623, 0.2892], ["Cl", "2i", 0.2379, 0.8628, 0.7337], ["Cl", "2i", 0.2711, 0.3719, 0.5387], ["Cl", "2i", 0.2662, 0.3309, 0.0332]], "relaxed_in": "r²SCAN+rVV10", "before_relaxation": {"source": "a calculated one from the Alexandria database", "space_group": "P-1", "cell": {"a": 6.101, "b": 6.985, "c": 7.68, "alpha": 98.73, "beta": 95.59, "gamma": 93.66}, "sites": [["Tl", "1a", 0, 0, 0], ["Cu", "2i", 0.4916, 0.3901, 0.3108], ["Pd", "1b", 0, 0, 0.5], ["Cl", "2i", 0.1954, 0.8548, 0.2748], ["Cl", "2i", 0.2101, 0.848, 0.7095], ["Cl", "2i", 0.3014, 0.348, 0.5462], ["Cl", "2i", 0.3085, 0.2961, 0.0458]]}}, "notes_on_the_results": {"notes": ["Through its 6 Cl, Tl shares edges with 2 Pd, and corners with 4 Cu. Through its 4 Cl, Cu shares an edge with 1 Cu, and corners with 2 Tl and 3 Pd. Through its 6 Cl, Pd shares edges with 2 Tl, and corners with 6 Cu.", "The formation energy is relative to hcp Tl, fcc Cu, fcc Pd (ferromagnetic in r²SCAN+rVV10, unlike the real metal; the moments lower that metal by about 10 meV per Pd atom) and Cl₂ molecules.", "Spin–orbit coupling changes the gap by at most a third, and on average narrows the direct gaps by under a third of the least one, so the bands are taken not to be inverted by it.", "In r²SCAN+rVV10, a gap as narrow as this crystal's is often half the real one, or less."]}, "run_times": {"relaxation_and_ground_state": ["The learned potential PET-MAD, first guess at the structure, which DFT may not use (12 atoms): 8 s on 4 vCPUs (AMD EPYC).", "r²SCAN+rVV10 single point, 59 runs: from 7 s (12 atoms, 48 k-points, spin-polarised, light settings) to 2.1 min (24 atoms, 180 k-points, spin-polarised) on 16 vCPUs, summing to 29 min.", "r²SCAN+rVV10 single point (12 atoms, 48 k-points, light settings): 12 s on 4 vCPUs (Intel Xeon).", "r²SCAN+rVV10 relaxation, 5 runs (spin-polarised): from 15 s (12 atoms, 36 k-points, 2 steps) to 80 s (24 atoms, 80 k-points, 6 steps) on 16 vCPUs (Intel Xeon), summing to 4.8 min.", "r²SCAN+rVV10 single point with band energies, 3 runs (24 atoms, spin-polarised): from 51 s (24 k-points, bands at 13 k-points) to 3.3 min (80 k-points, bands at 100 k-points) on 16 vCPUs (Intel Xeon), summing to 6.2 min.", "r²SCAN+rVV10+SOC single point with band energies, 2 runs (24 atoms, 24 k-points): 58 s (with a search for the band edges over many further k-points) and 1.7 min (bands at 13 k-points) on 16 vCPUs (Intel Xeon).", "Together these used 11 vCPU-hours."]}}